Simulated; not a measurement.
{"material": "amorphous SiO₂/largely crystalline HfO₂ with an oxide layer of 75% Pm and 25% W", "family": "dipole layers between amorphous silica and largely crystalline hafnia", "design": {"dopant": "W", "codopant": "Pm", "share": 75}, "added_cations_1e14_per_cm2": {"Pm": 5.44, "W": 1.81}, "method": "Learned potentials made this structure. NEP89 quenched the two films, and PET-MAD relaxed them, and then, with every mass set to 25 u, melted the middle of the stack at 5000 K, held it at 3200 K for 4.5 ps, cooled it to 1400 K in 9 ps and then to 100 K, and relaxed it. r²SCAN in our DFT code at 500 eV (PAW, Γ point, dipole correction) then relaxed it for up to 12 steps, towards 0.12 eV/Å. Atoms tagged 0 stayed where the potentials put them, and those tagged 2 moved as one body. The undoped stacks' and crystalline oxides' values were calculated beforehand in our DFT code, with the same PAW files. A threshold shift is the vacuum step of a blank, which is the same stack with a layer of HfO₂, less this stack's. The learned potential is poor for open 4f shells, so it melted La in place of Pm, and only the DFT relaxation tells the two apart. There Pm is trivalent, with its 4f electrons held in the core, so their levels are left out of the gap.", "check_against_measurements": "This method missed its check: for six elements, differences between mean shifts were 0.32 V off, where 0.25 was allowed and predicting no change gives 0.44. That supports a large change's direction, and not its size. The other quantities are unchecked. No measured shift was compared for Pm. No measured shift was compared for W.", "limits": "There is no silicon channel, gate metal or fixed charge, and the layer was put at the interface by hand. The potentials have no explicit long-range electrostatics. PET-MAD's energies favour large dipoles more than r²SCAN's do, so it probably exaggerates differences between layers. The slab's free faces can set its gap. The melt's height is fixed by an assumed volume for each oxide, which the added thickness mostly repeats.", "note": "This is one small glass. Its step scatters from glass to glass by 0.6 to 1.2 V, depending on the layer, so only the mean of many is a prediction. A state's shares are as our DFT code divides it among the atoms, and another division would give other shares.", "caution": "Some of these results are doubtful; see the notes after them.", "zero_of_the_shifts": "The blank only adds HfO₂ to HfO₂, which should shift nothing, yet its vacuum step lies 0.26 ± 0.05 V from that of the stack with no layer, for an unknown cause. So the zero of these shifts is unsure by about that much, and those from the blank were mostly more negative than the measured ones.", "threshold_shift_of_all_cells_V": {"mean": -0.418, "standard_error": 0.075, "cells": 128, "mean_from_the_stack_with_no_layer": -0.153}, "r2SCAN": {"vacuum_step_hafnia_less_silica_eV": 0.11, "slab_gap_eV": 2.837, "highest_filled_state_shares": {"Si": 0.0, "O": 0.95, "Hf": 0.04, "Pm": 0.0, "W": 0.0}, "lowest_empty_state_shares": {"Si": 0.01, "O": 0.4, "Hf": 0.0, "Pm": 0.03, "W": 0.55}, "threshold_shift_V": -1.976, "largest_force_left_eV_per_angstrom": 0.11, "dopants": {"Pm": {"effective_coordination_number": 5.4, "oxygen_bond_angstrom": 2.359, "share_of_its_oxygens_on_Si": 0.55, "share_of_its_oxygens_on_Hf": 0.34}, "W": {"effective_coordination_number": 4.5, "oxygen_bond_angstrom": 1.84, "share_of_its_oxygens_on_Si": 0.3, "share_of_its_oxygens_on_Hf": 0.4}}, "Si_O_Si_bridges": 39, "oxygens_on_one_Si": 18, "O_O_bonds": 0}, "structure_from_the_learned_potentials": {"cell_angstrom": [10.5, 10.5, 30.0], "elements": "Si O O O O Si O Si O O O O O O O O Si O O O O Si Si O Si Si Si Si O O O O O O O O O Si O O O Si Si O O O Si O Si Si Si Si O O Si O O O O O O O Si Si O O Si Si O Si O O O O O O O Hf O O O O O O Hf Hf Hf Hf Hf Hf Hf O O Hf Hf Hf Hf Hf Hf Hf Hf Hf Hf O O O O O Hf O O O Hf O O Hf O O O O O O O O O O O O O Hf O O Hf O O O O O Hf O O O O O Pm O O O O O O O O Pm O Pm O O O W O W Pm O Pm Pm O", "tags": "00000110011001011111111110001000100000011011111001110100100101001111111022111212111212111222212111111221221221112122111222122212221122221112211211111111111111111111111", "positions_angstrom": [[9.438, 1.567, 7.598], [3.667, 6.087, 7.758], [10.252, 8.343, 5.978], [7.912, 2.169, 7.751], [0.241, 3.894, 8.879], [10.024, 6.543, 12.183], [8.648, 1.758, 16.797], [0.986, 3.529, 7.506], [6.335, 0.138, 7.513], [6.286, 5.782, 12.074], [5.436, 0.17, 11.68], [3.45, 8.221, 9.281], [4.907, 9.695, 5.621], [2.139, 2.28, 10.257], [9.073, 8.654, 8.477], [9.253, 2.68, 13.315], [3.998, 4.701, 17.314], [7.041, 3.909, 14.013], [1.619, 5.619, 10.092], [6.412, 9.182, 13.782], [3.799, 9.517, 13.362], [6.136, 6.925, 11.014], [7.268, 1.172, 16.121], [3.157, 6.378, 14.296], [0.08, 5.224, 9.846], [6.342, 1.71, 7.868], [2.511, 9.424, 8.691], [1.383, 8.343, 6.181], [1.064, 6.372, 12.765], [2.467, 2.821, 7.628], [5.47, 8.047, 7.561], [5.261, 2.635, 7.052], [7.274, 1.421, 14.504], [9.355, 0.16, 6.818], [1.267, 4.969, 6.832], [10.402, 2.577, 6.742], [9.43, 6.233, 9.218], [3.481, 10.419, 6.033], [10.253, 1.352, 8.992], [1.746, 10.277, 9.846], [5.224, 6.33, 9.729], [2.72, 5.62, 6.511], [6.757, 8.867, 15.357], [0.298, 1.218, 11.608], [6.016, 1.777, 9.478], [5.256, 8.124, 11.64], [0.208, 2.143, 13.0], [7.583, 8.795, 6.232], [6.082, 9.27, 6.697], [5.864, 1.659, 11.106], [5.242, 9.356, 12.67], [8.938, 7.649, 9.756], [2.229, 6.995, 5.747], [9.18, 6.771, 13.514], [9.071, 9.065, 6.889], [2.196, 9.582, 5.462], [0.81, 1.132, 14.106], [1.453, 8.596, 7.787], [3.56, 4.339, 5.845], [7.405, 7.616, 10.259], [3.37, 10.364, 7.673], [9.843, 7.812, 11.139], [4.518, 7.212, 8.57], [3.714, 2.834, 6.531], [9.74, 6.082, 16.041], [7.169, 2.126, 11.921], [9.273, 7.294, 15.087], [7.644, 2.571, 13.427], [4.568, 2.521, 11.472], [0.94, 1.228, 10.097], [7.607, 10.052, 16.079], [3.457, 1.497, 5.602], [0.303, 9.805, 22.511], [3.808, 2.031, 22.719], [1.783, 6.951, 17.124], [5.796, 1.532, 16.765], [5.34, 0.721, 20.333], [7.306, 0.559, 24.1], [5.658, 5.958, 20.687], [7.302, 9.805, 22.513], [5.521, 3.364, 20.86], [9.088, 5.983, 20.819], [2.028, 3.41, 20.612], [5.554, 6.966, 24.531], [7.342, 4.892, 20.389], [3.806, 0.557, 24.098], [0.698, 5.266, 17.111], [7.252, 10.077, 20.381], [0.33, 10.152, 20.351], [2.054, 8.396, 22.996], [9.055, 3.149, 23.015], [9.053, 4.523, 24.485], [2.056, 1.709, 24.535], [9.054, 7.474, 19.364], [5.555, 8.396, 22.995], [1.858, 2.34, 18.85], [8.969, 2.176, 19.071], [5.7, 2.291, 19.073], [1.985, 7.444, 19.218], [3.943, 4.989, 20.455], [3.777, 9.952, 20.381], [7.304, 5.815, 24.11], [3.804, 5.816, 24.109], [5.539, 8.76, 20.794], [9.054, 6.964, 24.531], [5.553, 9.77, 24.462], [7.592, 8.835, 18.861], [2.052, 4.523, 24.484], [5.556, 3.148, 23.016], [2.012, 8.718, 20.884], [0.235, 1.056, 18.567], [4.839, 4.222, 18.631], [0.304, 5.815, 24.108], [4.56, 6.067, 16.637], [3.802, 4.556, 22.53], [0.305, 0.559, 24.099], [7.3, 1.015, 18.92], [3.793, 1.823, 18.294], [9.11, 0.718, 20.549], [0.303, 4.557, 22.529], [5.554, 4.524, 24.484], [7.305, 4.557, 22.529], [2.123, 0.735, 20.208], [0.305, 2.034, 22.72], [9.057, 9.768, 24.464], [2.053, 6.965, 24.529], [3.457, 8.932, 18.686], [3.805, 7.279, 22.714], [0.304, 7.278, 22.712], [9.055, 8.394, 22.996], [1.93, 2.091, 16.628], [0.185, 6.212, 18.88], [2.056, 3.148, 23.015], [9.056, 1.708, 24.537], [7.304, 7.278, 22.713], [7.306, 2.033, 22.721], [3.687, 6.422, 19.08], [9.152, 3.386, 20.816], [0.284, 4.81, 20.453], [5.557, 1.708, 24.538], [2.056, 9.77, 24.464], [0.108, 3.67, 18.574], [9.063, 8.718, 20.937], [3.8, 9.804, 22.511], [5.494, 5.352, 14.235], [3.193, 10.449, 16.216], [9.865, 5.135, 11.356], [7.662, 7.515, 15.386], [3.551, 4.513, 12.751], [10.146, 8.636, 15.31], [0.227, 8.786, 18.875], [1.434, 4.59, 15.22], [7.399, 3.498, 18.9], [3.0, 1.074, 12.59], [1.96, 5.969, 20.72], [5.662, 7.45, 18.529], [1.268, 3.396, 12.839], [3.952, 1.804, 14.485], [7.599, 6.195, 18.791], [3.684, 1.674, 16.256], [5.443, 8.551, 16.195], [2.054, 5.1, 13.629], [10.49, 0.274, 16.184], [4.231, 3.641, 16.098], [3.216, 8.168, 15.829], [3.409, 4.224, 10.343], [2.462, 4.385, 17.856]]}, "structure_after_r2SCAN": {"cell_angstrom": [10.5, 10.5, 30.0], "elements": "Si O O O O Si O Si O O O O O O O O Si O O O O Si Si O Si Si Si Si O O O O O O O O O Si O O O Si Si O O O Si O Si Si Si Si O O Si O O O O O O O Si Si O O Si Si O Si O O O O O O O Hf O O O O O O Hf Hf Hf Hf Hf Hf Hf O O Hf Hf Hf Hf Hf Hf Hf Hf Hf Hf O O O O O Hf O O O Hf O O Hf O O O O O O O O O O O O O Hf O O Hf O O O O O Hf O O O O O Pm O O O O O O O O Pm O Pm O O O W O W Pm O Pm Pm O", "tags": "00000110011001011111111110001000100000011011111001110100100101001111111022111212111212111222212111111221221221112122111222122212221122221112211211111111111111111111111", "positions_angstrom": [[9.438, 1.567, 7.598], [3.667, 6.087, 7.758], [10.252, 8.343, 5.978], [7.912, 2.169, 7.751], [0.241, 3.894, 8.879], [10.154, 6.699, 12.112], [8.944, 2.096, 16.459], [0.986, 3.529, 7.506], [6.335, 0.138, 7.513], [6.416, 5.983, 12.114], [5.541, 0.357, 11.687], [3.45, 8.221, 9.281], [4.907, 9.695, 5.621], [2.245, 2.226, 10.119], [9.073, 8.654, 8.477], [9.468, 2.995, 13.036], [4.264, 5.068, 17.053], [7.295, 4.114, 13.975], [1.648, 5.682, 9.933], [6.5, 9.366, 13.74], [3.886, 9.672, 13.318], [6.146, 7.033, 11.0], [7.557, 1.486, 15.826], [3.295, 6.655, 14.198], [0.111, 5.262, 9.815], [6.342, 1.71, 7.868], [2.511, 9.424, 8.691], [1.383, 8.343, 6.181], [1.258, 6.663, 12.524], [2.467, 2.821, 7.628], [5.47, 8.047, 7.561], [5.261, 2.635, 7.052], [7.565, 1.597, 14.197], [9.355, 0.16, 6.818], [1.267, 4.969, 6.832], [10.402, 2.577, 6.742], [9.43, 6.233, 9.218], [3.481, 10.419, 6.033], [10.253, 1.352, 8.992], [1.738, 10.253, 9.837], [5.196, 6.362, 9.772], [2.72, 5.62, 6.511], [6.998, 9.16, 15.294], [0.424, 1.321, 11.562], [6.007, 1.827, 9.45], [5.325, 8.3, 11.584], [0.427, 2.422, 12.824], [7.583, 8.795, 6.232], [6.082, 9.27, 6.697], [5.915, 1.84, 11.081], [5.338, 9.523, 12.629], [8.928, 7.658, 9.731], [2.229, 6.995, 5.747], [9.397, 6.945, 13.477], [9.071, 9.065, 6.889], [2.196, 9.582, 5.462], [1.022, 1.455, 13.981], [1.453, 8.596, 7.787], [3.56, 4.339, 5.845], [7.387, 7.662, 10.162], [3.37, 10.364, 7.673], [9.852, 7.92, 11.058], [4.518, 7.212, 8.57], [3.714, 2.834, 6.531], [9.924, 6.424, 15.995], [7.245, 2.45, 11.749], [9.48, 7.594, 14.991], [7.862, 2.852, 13.224], [4.581, 2.646, 11.426], [0.996, 1.23, 10.044], [7.916, 10.372, 15.876], [3.457, 1.497, 5.602], [0.605, 10.084, 22.148], [4.109, 2.31, 22.356], [2.087, 7.205, 16.782], [6.084, 1.892, 16.434], [5.631, 0.982, 19.966], [7.608, 0.838, 23.737], [5.928, 6.238, 20.326], [7.603, 10.084, 22.15], [5.823, 3.639, 20.507], [9.378, 6.262, 20.463], [2.33, 3.676, 20.278], [5.855, 7.245, 24.168], [7.627, 5.166, 20.037], [4.107, 0.836, 23.735], [0.968, 5.531, 16.824], [7.549, 10.351, 20.013], [0.611, 10.403, 19.984], [2.356, 8.675, 22.632], [9.356, 3.428, 22.652], [9.354, 4.802, 24.121], [2.357, 1.988, 24.172], [9.344, 7.73, 18.99], [5.856, 8.675, 22.632], [2.142, 2.604, 18.524], [9.263, 2.459, 18.739], [6.001, 2.559, 18.721], [2.297, 7.691, 18.875], [4.232, 5.233, 20.101], [4.069, 10.22, 20.019], [7.605, 6.094, 23.747], [4.105, 6.095, 23.746], [5.823, 9.017, 20.41], [9.355, 7.244, 24.167], [5.854, 10.049, 24.099], [7.87, 9.094, 18.522], [2.354, 4.802, 24.121], [5.857, 3.426, 22.653], [2.31, 8.988, 20.518], [0.511, 1.306, 18.213], [5.16, 4.477, 18.279], [0.605, 6.094, 23.745], [4.936, 6.374, 16.309], [4.104, 4.834, 22.167], [0.607, 0.838, 23.735], [7.601, 1.283, 18.554], [4.078, 2.114, 17.976], [9.401, 0.99, 20.198], [0.605, 4.836, 22.166], [5.856, 4.803, 24.121], [7.606, 4.836, 22.166], [2.416, 0.99, 19.84], [0.606, 2.313, 22.357], [9.359, 10.047, 24.1], [2.355, 7.244, 24.166], [3.763, 9.147, 18.329], [4.106, 7.558, 22.35], [0.605, 7.558, 22.349], [9.356, 8.673, 22.632], [2.199, 2.351, 16.324], [0.515, 6.489, 18.593], [2.358, 3.427, 22.652], [9.357, 1.987, 24.174], [7.606, 7.557, 22.349], [7.608, 2.312, 22.358], [3.972, 6.596, 18.623], [9.451, 3.668, 20.47], [0.584, 5.088, 20.124], [5.859, 1.987, 24.174], [2.357, 10.049, 24.101], [0.395, 3.936, 18.255], [9.38, 8.984, 20.56], [4.101, 10.083, 22.147], [5.605, 5.387, 14.138], [3.539, 10.724, 15.939], [9.983, 5.254, 11.363], [7.89, 7.822, 15.306], [3.746, 4.856, 12.543], [10.354, 8.94, 15.119], [0.525, 9.053, 18.496], [1.475, 4.798, 14.902], [7.699, 3.769, 18.56], [3.09, 1.19, 12.508], [2.298, 6.239, 20.383], [5.962, 7.705, 18.338], [1.563, 3.587, 12.511], [4.202, 2.083, 14.18], [7.861, 6.465, 18.463], [3.943, 1.959, 15.962], [5.75, 8.939, 16.245], [2.259, 5.434, 13.431], [10.641, 0.542, 15.95], [4.4, 3.99, 15.792], [3.627, 8.446, 15.706], [3.289, 4.209, 10.359], [2.732, 4.665, 17.564]]}, "notes_on_the_results": {"known_limit": "Where our DFT code holds a lanthanide's 4f shell in the core, it uses pslibrary's PAW files with an added f projector. That projector was set by agreement with VASP, so a repeat in VASP isn't wholly independent. "}, "run_times": ["melt and quench of 2 cells with the learned potential PET-MAD, 64 runs (167 atoms): 3,200 to 5,192 s each on 4 vCPUs (AMD EPYC, Intel Xeon).", "r²SCAN relaxation in our DFT code, 128 runs (167 atoms): 168 to 844 s each on 16 vCPUs (AMD EPYC, Intel Xeon).", "HSE06 single point in our DFT code, 4 runs (167 atoms): 476 to 1,114 s each on 16 vCPUs (AMD EPYC, Intel Xeon)."]}